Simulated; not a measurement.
{"formula": "Li3Pd2Sn", "space_group": "Fddd", "property": "relaxed structure and formation energy", "method": {"name": "r²SCAN", "program": "dft", "known_error": "On alloys and other crystals with few anions or none in our tests, it missed measured formation enthalpies by 0.05 eV per atom and volumes by 1.5% on average. Its competing phases and elements may have used any of our builds. Put on one zero, their energies agreed within 0.13 meV per atom in nine of ten, but about one magnetic run in fifty ended in another state."}, "notes": ["The values with spin–orbit coupling rest on a further run, with no atom moved. All the others leave it out.", "The hull is built from a list of measured and predicted phases of these elements, in the same method. Most of those were relaxed by a learned potential and then loosely by DFT, which in a few left the potential's cell as it was.", "In our tests the cohesive energies of 22 transition metals missed by 0.4 eV per atom on average, and a compound carries its elements' errors in proportion.", "The states at the Fermi level are averaged over about 0.1 eV.", "A label such as Li1 counts that element's sites, in the structure's order.", "The crystal's relaxation began in space group C2/c with 12 atoms in the primitive cell, and ended within 0.03 Å of the higher symmetry of space group Fddd.", "The formation energy is relative to bcc Li, fcc Pd (ferromagnetic in r²SCAN, unlike the real metal; the moments lower that metal by about 10 meV per Pd atom) and grey Sn.", "r²SCAN puts grey tin, the reference for Sn, about 0.1 eV per atom too far below white tin, the metal (against the real difference in Mehl et al., arXiv:2010.07168). So a metal's formation energy can be about 0.1 eV too high for each Sn atom, as our fit to measured intermetallics also finds, with a wide scatter. That changes its energy above the hull only where elemental Sn is a competing phase."], "values": {"formation_energy_eV_per_atom": -0.526, "energy_above_hull_meV_per_atom": 3, "cohesive_energy_eV_per_atom": 3.23, "band_gap_eV": 0.0, "states_at_fermi_level_per_eV_per_atom": 0.25, "unenhanced_sommerfeld_coefficient_mJ_per_K2_per_mol_of_atoms": 0.59, "density_g_per_cm3": 6.39, "volume_Å3_per_atom": 15.26, "magnetic_order": "none", "formation_energy_with_spin_orbit_eV_per_atom": -0.523, "band_gap_with_spin_orbit_eV": 0.0, "states_at_fermi_level_with_spin_orbit_per_eV_per_atom": 0.25, "dimensions_of_bonding": 3, "is_polar": false, "nearest_neighbours_Å": {"Li–Pd": 2.74, "Pd–Sn": 2.74}, "neighbours": {"Li1": "4 Pd at 2.74 Å, 6 Li (4 at 2.78 and 2 at 2.80 Å) and 2 Sn at 2.81 Å [cuboctahedron]", "Li2": "5 Pd (1 at 2.75, 2 at 2.80 and 2 at 2.81 Å), 5 Li (2 at 2.77, 2 at 2.78 and 1 at 2.80 Å) and 2 Sn at 2.78 Å [cuboctahedron]", "Pd": "7 Li at 2.74 to 2.81 Å, 3 Sn (2 at 2.74 and 1 at 2.87 Å) and 2 Pd at 2.83 Å [cuboctahedron]", "Sn": "6 Pd (4 at 2.74 and 2 at 2.87 Å) and 6 Li (4 at 2.78 and 2 at 2.81 Å) [cuboctahedron]"}, "lowest_mixture_of_other_formulas": [{"formula": "Li2PdSn", "space_group": "F-43m", "share_of_atoms": 0.667, "formation_energy_eV_per_atom": -0.588, "structure_is_from": "the Materials Project"}, {"formula": "LiPd", "space_group": "P-6m2", "share_of_atoms": 0.333, "formation_energy_eV_per_atom": -0.413, "structure_is_from": "the Materials Project"}], "energy_above_that_mixture_meV_per_atom": 3}, "structure": {"origin_choice": 2, "cell": {"a": 5.619, "b": 7.74, "c": 16.845}, "sites": [["Li", "8a", 0.125, 0.125, 0.125], ["Li", "16g", 0.125, 0.125, 0.2914], ["Pd", "16g", 0.125, 0.125, 0.4548], ["Sn", "8b", 0.125, 0.125, 0.625]], "relaxed_in": "r²SCAN", "before_relaxation": {"source": "a calculated one from the Alexandria database", "space_group": "C2/c", "cell": {"a": 5.645, "b": 7.891, "c": 8.781, "beta": 107.39}, "sites": [["Li", "4e", 0, 0.124, 0.25], ["Li", "8f", 0.1682, 0.1233, 0.5806], ["Pd", "8f", 0.1711, 0.3748, 0.092], ["Sn", "4e", 0, 0.627, 0.25]]}}, "notes_on_the_results": {"notes": ["DFT reaches this structure both by itself and after a learned potential has taken the relaxation's first steps. No distortion of lower symmetry was looked for, except any that an order of spins or orbitals brings, so the crystal may be unstable against one.", "No other structure of this formula was found to lie lower.", "No lower state came from starting with parallel spins."]}, "run_times": {"relaxation_and_ground_state": ["The learned potential PET-MAD, first guess at the structure, which DFT may not use (12 atoms): 22 s on 4 vCPUs (AMD EPYC).", "r²SCAN single point, 3 runs (12 atoms): from 12 s (180 k-points, light settings) to 30 s (45 k-points, spin-polarised) on 4 vCPUs (Intel Xeon), summing to 56 s.", "r²SCAN single point, 2 runs (12 atoms, 180 k-points, spin-polarised, light settings): 8 to 12 s each on 16 vCPUs (Intel Xeon).", "r²SCAN relaxation, 3 runs (12 atoms): from 9 s (75 k-points, 5 steps) to 25 s (540 k-points, 4 steps) on 16 vCPUs (Intel Xeon), summing to 55 s.", "r²SCAN single point with band energies (12 atoms, 294 k-points, bands at 320 k-points): 11 s on 16 vCPUs (Intel Xeon).", "r²SCAN single point with density of states (12 atoms, 96 k-points, 768-point k-mesh for the density of states): 13 s on 16 vCPUs (Intel Xeon).", "r²SCAN+SOC single point with density of states (12 atoms, 96 k-points, 768-point k-mesh for the density of states): 44 s on 16 vCPUs (Intel Xeon).", "Together these used 43 vCPU-minutes."]}}